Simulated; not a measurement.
{"formula": "LiTlNiF6", "space_group": "P4_2nm", "property": "electric field gradients and quadrupole couplings", "method": {"name": "r²SCAN+U (U = 2.4 eV on Ni)", "program": "our DFT code", "known_error": "In our tests on 74 crystals, none a known magnet or with a U, 83 quadrupole couplings lay typically 10% from the measured ones, but small ones can be far off, and in four salts with nearly degenerate d orbitals Fe's Mössbauer splittings were mostly 1.6 to 3 times too large."}, "notes": ["The gradients are for atoms at rest. Vzz is the tensor's principal value of largest size. A coupling is the size of eQVzz/h, for the isotope's tabulated quadrupole moment Q (Stone, IAEA, INDC(NDS)-0833, 2021). A site's number counts its element's sites in the structure's order.", "Spin–orbit coupling is left out, which can move the gradients at and beside Tl. In our tests it moved some heavy elements' by next to nothing, and Bi's in Bi₂Se₃ by over half.", "The gradient at Ni is less sure than the known error says. In our repeats of gradients over 0.3 × 10²¹ V/m² that passed our other checks, our DFT code's and VASP's sizes differed by over a quarter at 17 of 48 sites of Ni and 12 of 44 of Ir, against 4% of all others.", "We haven't compared a gradient at Tl with measurement, so the known error doesn't cover it.", "The gradients are those of the magnetic state, whose order, uneven filling of the orbitals or slight distortion can give a site a gradient or an asymmetry that the structure's symmetry forbids. Where it makes a site's atoms differ, the largest is given. An NQR line leaves out the hyperfine field of that order, which would split it.", "The remaining notes are on the crystal's structure and ground state.", "In our tests on five chlorides and bromides, the gap in r²SCAN with a U was up to 1.5 eV too narrow. We have tested no fluoride, whose gap may be several eV too narrow.", "r²SCAN+U can choose the wrong magnetic order, or give one to a crystal that really has none."], "values": {"sites": {"Li": {"Vzz_1e21_V_per_m2": -0.028, "asymmetry": 0.52, "Vzz_axis": "at right angles to c (towards a neighbouring F)", "isotope": "7Li", "quadrupole_coupling_size_MHz": 0.027, "highest_NQR_line_MHz": 0.014}, "Tl": {"Vzz_1e21_V_per_m2": 11.0, "asymmetry": 0.56}, "Ni": {"Vzz_1e21_V_per_m2": -0.57, "asymmetry": 0.23, "isotope": "61Ni", "quadrupole_coupling_size_MHz": 2.23, "highest_NQR_line_MHz": 1.13}, "F1": {"Vzz_1e21_V_per_m2": 9.53, "asymmetry": 0.66}, "F2": {"Vzz_1e21_V_per_m2": -9.38, "asymmetry": 0.68}, "F3": {"Vzz_1e21_V_per_m2": 10.2, "asymmetry": 0.77}}}, "structure": {"cell": {"a": 4.814, "c": 9.574}, "sites": [["Li", "2a", 0, 0, 0], ["Tl", "2a", 0, 0, 0.3331], ["Ni", "2a", 0, 0, 0.6673], ["F", "4c", 0.1826, 0.1826, 0.8319], ["F", "4c", 0.1991, 0.1991, 0.5119], ["F", "4c", 0.2053, 0.2053, 0.1594]], "relaxed_in": "r²SCAN+U (U = 2.4 eV on Ni)", "starting_structure": "a calculated one from the Alexandria database"}, "ground_state": {"method": "r²SCAN+U", "program": "our DFT code", "energy_above_hull_meV_per_atom": 27, "magnetic_order": "antiferromagnetic"}, "run_times": {"this_property": ["Our DFT code, r²SCAN+U single point with electric field gradients (36 atoms, 96 k-points, spin-polarised): 34 s on 16 vCPUs (AMD EPYC)."]}}